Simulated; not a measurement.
{"formula": "CuInSe2", "space_group": "I-42d", "property": "point defect", "of": {"defect": "Mg on Cu's site"}, "method": {"name": "HSE06 supercell at one k-point, with the atoms relaxed from where r²SCAN left them after a search in PBEsol, and corrected for its size, with r²SCAN's changes of energy in a larger supercell of 128 atoms", "program": "VASP 6.6.1, with our DFT code for the band gap and the permittivities, and pydefect 0.10.1 for the correction", "known_error": "Twenty donors' levels were 0.13 eV from measured ones on average, but the eight deeper than 0.1 eV were 0.3 off and the worst 1.2; those tests had no larger supercell, no relaxation in the hybrid and no host whose gap r²SCAN closes."}, "notes": ["A shallow level's depth isn't the hybrid's own, since the model takes its mass and permittivity from the study in r²SCAN.", "The remaining notes are on the crystal's structure and ground state.", "r²SCAN puts Cu's and Ag's filled d levels too high, so such a compound's gap is typically 0.6 to 1.1 eV too narrow, and can close."], "caution": "Some of these results are doubtful; see the notes after them.", "structure": {"cell": {"a": 5.803, "c": 11.67}, "sites": [["Cu", "4a", 0, 0, 0], ["In", "4b", 0, 0, 0.5], ["Se", "8d", 0.2205, 0.25, 0.125]], "relaxed_in": "r²SCAN", "starting_structure": "a measured one from the Crystallography Open Database"}, "values": {"host_band_gap_eV": 0.85, "stable_charges": [1, 0], "further_charges_may_be_stable": true, "transition_levels": [{"charges": "+1/0", "above_valence_band_eV": 0.85, "below_conduction_band_eV": 0.0, "kind": "shallow donor"}]}, "ground_state": {"method": "r²SCAN", "program": "our DFT code", "energy_above_hull_meV_per_atom": 0, "magnetic_order": "none"}, "notes_on_the_results": {"notes": ["Charges from +1 to −1 were calculated, in a supercell of 48 atoms whose images lie 10.9 Å apart. There, at one mean-value k-point, away from Γ, VASP relaxed seven defect structures with PBEsol, and then, with r²SCAN, the best at each charge that the defect held. A relaxation stops, often at its first step in the second functional, once it is predicted to gain under 4 meV more in the first or 8 meV in the second, and that gain is counted. One that runs out of steps may have up to 50 meV left. The size correction (after Kumagai and Oba) uses a static permittivity of 14.3 to 14.7 by axis, from our DFT code's perturbation theory with r²SCAN. That functional gives this crystal next to no gap, so the permittivity is a rough one, from a coarse k-mesh that avoids the points of high symmetry.", "VASP then relaxed the perfect cell and two of the defect's structures in HSE06, on the same lattice. The perfect cell's atoms moved by up to 0.03 Å, which gained 0.12 eV, and the defect's structures were given the same moves beforehand. The valence-band top is the perfect cell's highest level, moved by r²SCAN's step from its k-point to the true top. The gap of 0.85 eV is HSE06's by our DFT code on r²SCAN's structure, plus the 0.10 eV by which relaxing widened it at the cell's k-point.", "With r²SCAN, VASP also relaxed the states that are stable or nearly so in a larger supercell, of 128 atoms whose images lie 16.4 Å apart, and corrected them likewise. That changed their energies by +0.01 eV at +1. HSE06 wasn't run in that cell, and its energies at those charges are given the same changes.", "As the Fermi level rises through the gap, the defect's charge goes from +1 to 0. (+1/0) is shallow: no deeper state of its electron was found, and a hydrogen-like model with a calculated band mass of 0.067 free-electron masses binds it by under 0.01 eV. No negative state was found to be stable in the gap.", "Counting from the valence-band top, the study from r²SCAN's energies, in HSE06's gap of 0.75 eV on r²SCAN's structure, has (+1/0) shallow, under 0.01 eV from the conduction-band bottom by a hydrogen-like model.", "At a charge of +1, it has 4 Se at 2.55 Å, where Cu had 4 Se at 2.44 Å.", "In HSE06 some of the charge is in a band at a charge of 0, so that state is left out.", "The defect's own relaxation in HSE06 gained 0.00 eV at +1.", "These further numbers aren't settled. A state at a charge of 0 isn't counted, since some of the charge is in a band. If it is counted, then by HSE06's own states, at +1 and 0, (+1/0) lies 1.05 eV inside the conduction band. The energy of so spread an electron depends on the cell. At its one k-point, the perfect crystal's lowest empty level lies 1.33 eV above the conduction-band bottom, and the electron gains up to 0.11 eV by exchange with itself.", "A DX centre isn't ruled out, since the search has missed that deep state of charge −1 in other such donors. With so narrow a gap in r²SCAN the bands are far from parabolic, so the band mass is rough, and so is a shallow level's depth. Only the nearest neighbours are listed, so longer bonds may be left out.", "In r²SCAN the crystal's bands meet or nearly do, so its step to the valence-band top is rough."]}, "run_times": {"this_property": ["Our DFT code, r²SCAN single point (8 atoms, 75 k-points): 8 s on 4 vCPUs (AMD EPYC).", "Our DFT code, HSE06 single point with band energies, 2 runs (8 atoms, 75 k-points): 48 s (bands at 1 k-point) and 62 s (bands at 3 k-points) on 16 vCPUs (AMD EPYC).", "Our DFT code, HSE06 single point (8 atoms, 75 k-points): 34 s on 16 vCPUs (AMD EPYC).", "Our DFT code, r²SCAN single point with band energies (8 atoms, 5×5×5 k-mesh, bands at 4 k-points): 9 s on 4 vCPUs (AMD EPYC).", "Our DFT code, r²SCAN DFPT permittivity and Born charges with their ground state (8 atoms, 75 k-points): 13 min on 4 vCPUs (AMD EPYC).", "Our DFT code, r²SCAN DFPT Γ-point phonons with their ground state (8 atoms, 75 k-points): 11 min on 16 vCPUs (AMD EPYC).", "pydefect, finite-size charge corrections, 9 runs: 2 to 3 s each on 4 vCPUs, summing to 21 s.", "Its runs, timed or not, include those on the perfect crystal, and the semilocal search for the defect's structures."]}}